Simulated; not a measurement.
{"formula": "BaSr6Ir", "space_group": "C2/c", "property": "electric field gradients and quadrupole couplings", "method": {"name": "r²SCAN", "program": "dft", "known_error": "These runs use the DFT code's usual PAW data, as the ground state did."}, "notes": ["The gradients are for atoms at rest. Vzz is the tensor's principal value of largest size. A coupling is the size of eQVzz/h, for the isotope's tabulated quadrupole moment Q (Stone, IAEA, INDC(NDS)-0833, 2021). A site's number counts its element's sites in the structure's order.", "Spin–orbit coupling is left out, which can move the gradients at and beside Ir. In our tests it moved some heavy elements' by next to nothing, and Bi's in Bi₂Se₃ by over half.", "The gradients are those of the magnetic state, whose order, uneven filling of the orbitals or slight distortion can give a site a gradient or an asymmetry that the structure's symmetry forbids. Where it makes a site's atoms differ, the largest is given. An NQR line leaves out the hyperfine field of that order, which would split it.", "The remaining notes are on the crystal's structure and ground state.", "r²SCAN can give a metal moments that are too large, or that the real one lacks, and can choose the wrong order."], "caution": "Some of these results are doubtful; see the notes after them.", "values": {"sites": {"Ba": {"Vzz_1e21_V_per_m2": 0.27, "asymmetry": 0.39, "isotope": "137Ba", "quadrupole_coupling_size_MHz": 1.53, "highest_NQR_line_MHz": 0.784}, "Sr1": {"Vzz_1e21_V_per_m2": -4.31, "asymmetry": 0.18, "isotope": "87Sr", "quadrupole_coupling_size_MHz": 31.8, "highest_NQR_line_MHz": 5.28}, "Sr2": {"Vzz_1e21_V_per_m2": -3.95, "asymmetry": 0.13, "isotope": "87Sr", "quadrupole_coupling_size_MHz": 29.1, "highest_NQR_line_MHz": 4.85}, "Sr3": {"Vzz_1e21_V_per_m2": -4.81, "asymmetry": 0.12, "isotope": "87Sr", "quadrupole_coupling_size_MHz": 35.5, "highest_NQR_line_MHz": 5.9}, "Ir": {"Vzz_1e21_V_per_m2": -2.91, "asymmetry": 0.72, "Vzz_axis": "at 61° to its shortest bond (to Sr)", "isotope": "191Ir", "quadrupole_coupling_size_MHz": 57.4, "highest_NQR_line_MHz": 31.1}}}, "structure": {"cell": {"a": 14.954, "b": 7.542, "c": 14.926, "beta": 102.37}, "sites": [["Ba", "4e", 0, 0.0942, 0.25], ["Sr", "8f", 0.0796, 0.405, 0.8985], ["Sr", "8f", 0.1514, 0.0665, 0.5375], ["Sr", "8f", 0.2145, 0.4127, 0.1677], ["Ir", "4c", 0.25, 0.25, 0]], "relaxed_in": "r²SCAN", "starting_structure": "a calculated one from the Alexandria database"}, "ground_state": {"method": "r²SCAN", "program": "dft", "energy_above_hull_meV_per_atom": null, "magnetic_order": "ferromagnetic", "kind_of_order_is_decided_in_this_method": false}, "notes_on_the_results": {"notes": ["The gradient at Ir is less sure than the known error says.", "At Ba, Sr1, Sr2 and Sr3, a coarser mesh of k-points may change the gradient by up to a quarter, or by 0.04 × 10²¹ V/m² where it is small.", "The remaining notes are on the crystal's structure and ground state.", "We don't give the energy above the hull, which is in doubt."]}, "run_times": {"this_property": ["r²SCAN single point with electric field gradients (16 atoms, 288 k-points, spin-polarised): 14 min on 16 vCPUs (Intel Xeon).", "r²SCAN single point with electric field gradients on a coarser k-mesh as a check (16 atoms, 120 k-points, spin-polarised): 2.0 min on 16 vCPUs (Intel Xeon).", "Together these used 4.4 vCPU-hours."]}}